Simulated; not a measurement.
{"formula": "LiNiPO4", "space_group": "Pnma", "property": "the optical frequencies, with the atoms that move in each", "method": {"name": "lattice dynamics at Γ, starting from the crystal as relaxed in revPBE", "program": "our DFT code", "run_in": "revPBE", "as_run": ["Our DFT code calculated the vibrations at Γ by perturbation theory in revPBE, for the relaxed crystal, in its magnetic order."], "in_general": "The harmonic frequencies at the zone centre of the primitive cell are calculated in the ground state's own method and magnetic order, for a metal or an insulator. They leave out the longitudinal shift, anharmonicity and the rest of the zone, so they can't show that a crystal is stable. Against 15 or more crystals' measurements, r²SCAN's and HSE06's highest frequency was typically 2 or 3% off, more if soft. Our DFT code gives the force constants, or VASP the forces on displaced atoms, from which our own scripts take them. The scripts impose the crystal's symmetry and the acoustic sum rule, and find the modes."}, "notes": ["Our DFT code calculated the vibrations at Γ by perturbation theory in revPBE, for the relaxed crystal, in its magnetic order."], "values": {"lowest_optical_vibration_at_Γ_in_cm⁻¹": 99, "highest_vibration_at_Γ_without_the_longitudinal_shift_in_cm⁻¹": 1059}, "structure": {"cell": {"a": 10.22, "b": 5.997, "c": 4.769}, "sites": [["Li", "4a", 0, 0, 0], ["Ni", "4c", 0.2246, 0.25, 0.4879], ["P", "4c", 0.4047, 0.25, 0.92], ["O", "4c", 0.0471, 0.25, 0.6998], ["O", "4c", 0.4005, 0.25, 0.2432], ["O", "8d", 0.1668, 0.5438, 0.279]], "relaxed_in": "revPBE", "starting_structure": "a measured one from the Crystallography Open Database"}, "notes_on_the_results": {"notes": ["Optical vibrations at Γ in cm⁻¹, each with the element that has the largest share of its kinetic energy: 99 (54% Ni), 108 (63% Ni), 117 (39% O), 141 (51% O), 152 (73% Ni), 158 (68% Ni), 160 (66% O), 163 (39% Ni), 164 (45% O), 171 (76% Li), 173 (83% Ni), 173 (65% Ni), 176 (83% O), 176 (85% Ni), 182 (88% Li), 188 (61% Li), 196 (37% O), 201 (54% Li), 204 (68% Li), 211 (44% O), 217 (92% O), 224 (52% Li), 225 (55% O), 227 (50% O), 227 (88% O), 228 (66% O), 228 (39% Li), 248 (47% O), 252 (62% O), 267 (38% Ni), 273 (59% Li), 274 (89% O), 276 (52% Ni), 281 (55% Li), 285 (83% O), 285 (96% O), 287 (98% O), 304 (87% O), 312 (94% O), 327 (53% Li), 327 (56% O), 379 (99% O), 387 (77% Li), 388 (79% Li), 392 (99% O), 414 (89% O), 417 (85% O), 421 (97% O), 431 (98% O), 442 (84% Li), 449 (51% O), 461 (61% O), 473 (99% O), 501 (69% O), 502 (68% O), 524 (67% O), 528 (79% O), 530 (79% O), 540 (83% O), 541 (82% O), 544 (79% O), 583 (77% O), 583 (67% O), 594 (78% O), 594 (69% O), 863 (97% O), 865 (98% O), 868 (98% O), 868 (97% O), 874 (59% O), 880 (57% O), 888 (57% O), 895 (56% O), 939 (59% O), 945 (58% O), 950 (60% O), 1002 (56% O), 1004 (57% O), 1019 (57% O), 1026 (54% O), 1059 (56% O). In a polar crystal these are the transverse frequencies.", "Each element's frequency in cm⁻¹, if one of its atoms moved in every primitive cell, all in step, with the other atoms held, as a root mean square over sites and directions: Li 319, Ni 197, P 687 and O 550. The root mean square of all the frequencies at Γ, with the three acoustic ones as zero, is 510 cm⁻¹."]}, "run_times": {"this_calculation": ["Our DFT code, revPBE DFPT Γ-point phonons with their ground state (28 atoms, 48 k-points, spin-polarised): 18 min on 16 vCPUs (AMD EPYC)."]}}